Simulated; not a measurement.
{"formula": "CsCmO2", "space_group": "P6_3/mmc", "property": "band gap", "method": {"name": "HSE06, without phonons or spin–orbit coupling, but for the values that name the coupling", "program": "dft", "known_error": "We have no test on such magnets, and in our tests on four magnetic dioxides of actinides HSE06 missed the measured gap by 0.3 eV on average."}, "notes": ["Whether the gap is direct is judged in the zone of the magnetic cell, which is twice as large as the crystal's primitive cell and folds its bands.", "That is with the moments along c, and is only an estimate, since a magnet's band edges may be other states in the two methods.", "The remaining notes are on the crystal's structure and ground state.", "Nearly all the compounds of Cm from which the hull is built are copies of like elements' compounds, so a missing competing phase is likelier than usual.", "A non-collinear magnetic order, of which none was calculated, may be lower.", "r²SCAN can choose the wrong magnetic order, or give one to a crystal that really has none."], "values": {"band_gap_eV": 3.42, "gap_type": "indirect, but nearly direct", "least_direct_gap_eV": 3.43, "band_gap_with_spin_orbit_eV": 2.95}, "structure": {"cell": {"a": 3.646, "c": 13.744}, "sites": [["Cs", "2c", "1/3", "2/3", 0.25], ["Cm", "2a", 0, 0, 0], ["O", "4f", "1/3", "2/3", 0.5849]], "relaxed_in": "r²SCAN", "starting_structure": "a guess, made by putting other elements into another crystal's structure, with its cell estimated from like compounds, by learned potentials and a fit to DFT's volumes"}, "ground_state": {"method": "r²SCAN", "program": "dft", "energy_above_hull_meV_per_atom": 0, "band_gap_eV": 2.22, "band_gap_with_spin_orbit_eV": 1.75, "magnetic_order": "antiferromagnetic"}, "notes_on_the_results": {"notes": ["The gap with spin–orbit coupling is HSE06's, less the 0.47 eV that the coupling takes from the gap in r²SCAN on this structure."]}, "run_times": {"this_property": ["HSE06 single point with band energies (16 atoms, 24 k-points, bands at 5 k-points, spin-polarised): 5.2 min on 16 vCPUs (Intel Xeon)."]}}